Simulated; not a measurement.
{"formula": "Li2CuAs", "space_group": "P6_3/mmc", "property": "Seebeck coefficient against doping and temperature", "of": {"carriers": "holes"}, "method": {"name": "Boltzmann equation at a constant relaxation time, on r²SCAN's bands with spin–orbit coupling", "program": "The DFT code and BoltzTraP2 26.3.1", "known_error": "In our tests on six undoped semimetals at 300 K, it had the wrong sign in four, and missed the measured coefficients by 9 to 177 μV/K. In later tests with the DFT code on ScAs and WSi₂, whose bands overlap by over 1 eV, it had the right signs, and missed their small coefficients by up to 7 μV/K. Our only test on a doped crystal whose bands overlap by over 0.1 eV in r²SCAN was Cu₃SbSe₄, which is really a semiconductor, and there it missed measured coefficients by up to 340 μV/K."}, "notes": ["BoltzTraP2 interpolated the bands from 588 k-points that symmetry leaves distinct, and misses further points near the edges by about 3 meV.", "Each mass is that of one parabolic band with as many holes and the same conductivity or Seebeck coefficient. Those are of the holes alone, and count the undoped crystal's own among them.", "The values without an axis are for grains of all orientations side by side.", "While one sign of carrier conducts, the coefficient depends on how the relaxation time changes with energy, and not on its length. The second set of values has scattering in proportion to the density of states, which in doped crystals missed measurements by more, nearly always falling short, and sometimes had the wrong sign. Among undoped semimetals it had the measured sign in CoSi, NbP, NbAs, TaAs and ScAs, but on r²SCAN's bands not in Fe₂VAl.", "Doping only moves the Fermi level in the static crystal's bands, which is crude at 10²¹ per cm³. Phonon drag and polarons are left out, and whether the crystal can be so doped or so heated isn't calculated."], "caution": "Some of these results are doubtful; see the notes after them.", "structure": {"cell": {"a": 4.153, "c": 7.927}, "sites": [["Li", "4f", "1/3", "2/3", 0.5861], ["Cu", "2b", 0, 0, 0.25], ["As", "2c", "1/3", "2/3", 0.25]], "relaxed_in": "r²SCAN", "starting_structure": "a calculated one from the Materials Project"}, "values": {"net_doping_per_cm3": [1e+18, 1e+19, 1e+20, 1e+21], "seebeck_coefficient_microvolt_per_K": {"300 K": [23, 23, 22, 13], "600 K": [35, 35, 36, 26], "900 K": [39, 40, 41, 37]}, "seebeck_coefficient_with_scattering_by_density_of_states_microvolt_per_K": {"300 K": [16, 16, 18, 11], "600 K": [-1, 0, 7, 21], "900 K": [-12, -11, -5, 24]}, "seebeck_coefficient_by_axis_microvolt_per_K": {"a": {"300 K": [32, 32, 30, 16], "600 K": [50, 50, 49, 32], "900 K": [59, 59, 59, 45]}, "c": {"300 K": [-19, -19, -20, -24], "600 K": [-38, -38, -38, -48], "900 K": [-54, -54, -56, -68]}}, "conductivity_over_relaxation_time_1e18_per_ohm_m_s": {"300 K": [89, 89, 94, 130], "600 K": [90, 90, 94, 130], "900 K": [93, 93, 96, 130]}, "conductivity_over_relaxation_time_by_axis_1e18_per_ohm_m_s": {"a": {"300 K": [110, 110, 120, 190], "600 K": [110, 110, 120, 190], "900 K": [120, 120, 120, 180]}, "c": {"300 K": [45, 45, 43, 27], "600 K": [46, 46, 44, 28], "900 K": [48, 47, 45, 29]}}, "undoped_seebeck_coefficient_microvolt_per_K": {"300 K": 23, "600 K": 35, "900 K": 39}, "undoped_seebeck_coefficient_with_scattering_by_density_of_states_microvolt_per_K": {"300 K": 16, "600 K": -1, "900 K": -12}, "undoped_seebeck_coefficient_by_axis_microvolt_per_K": {"a": {"300 K": 32, "600 K": 50, "900 K": 59}, "c": {"300 K": -19, "600 K": -38, "900 K": -54}}, "undoped_conductivity_over_relaxation_time_1e18_per_ohm_m_s": {"300 K": 89, "600 K": 90, "900 K": 93}, "undoped_conductivity_over_relaxation_time_by_axis_1e18_per_ohm_m_s": {"a": {"300 K": 110, "600 K": 110, "900 K": 120}, "c": {"300 K": 45, "600 K": 46, "900 K": 48}}, "undoped_carriers_of_each_sign_per_cm3": {"300 K": 4.8e+20, "600 K": 4.9e+20, "900 K": 5.2e+20}, "fermi_level_below_the_valence_band_top_eV": {"300 K": [0.13, 0.13, 0.15, 0.3], "600 K": [0.13, 0.13, 0.15, 0.3], "900 K": [0.12, 0.12, 0.14, 0.3]}, "conductivity_mass_in_electron_masses": {"300 K": [0.3, 0.3, 0.3, 0.32], "600 K": [0.31, 0.31, 0.31, 0.33], "900 K": [0.32, 0.32, 0.32, 0.34]}, "seebeck_mass_in_electron_masses": {"300 K": [1.4, 1.4, 1.3, 0.88], "600 K": [1.2, 1.2, 1.2, 0.89], "900 K": [1.1, 1.1, 1.1, 0.89]}, "highest_power_factor_over_relaxation_time_1e10_W_per_m_K2_s": {"300 K": 4.8, "600 K": 12, "900 K": 20}, "doping_at_that_power_factor_per_cm3": {"300 K": 1e+17, "600 K": 3e+20, "900 K": 6e+20}, "seebeck_coefficient_at_that_power_factor_microvolt_per_K": {"300 K": 23, "600 K": 35, "900 K": 41}, "overlap_of_these_bands_eV": 0.7}, "ground_state": {"method": "r²SCAN", "program": "dft", "energy_above_hull_meV_per_atom": 0, "magnetic_order": "none"}, "notes_on_the_results": {"notes": ["The undoped crystal's own electrons and holes change the coefficient by 10 μV/K or more up to 10²¹ per cm³ at 300 K, up to 10²¹ at 600 K and up to 10²¹ at 900 K, and the second set's often at heavier doping and lower temperature too. Those values hang on the overlap, and on giving electrons and holes the same relaxation time. r²SCAN can close a real gap. HSE06 gives these bands no gap.", "The bands have an overlap of 0.70 eV, against an overlap of 0.69 eV without spin–orbit coupling. A narrow gap or an overlap can change much with the method, and these results with it.", "Within 0.3 eV of their top, the valence bands have maxima at Γ (one valley), at A (one valley, 0.01 eV lower) and at A (one valley, shared by 2 bands, 0.06 eV lower). Valleys with a barrier of under 15 meV between them count as one.", "If the real crystal has a gap, even HSE06 may leave it too narrow or closed, since the structure was relaxed without one, which can move the bonds that set it.", "The undoped values hang on the overlap, and the coefficient above all on the assumption that electrons and holes have the same relaxation time. At 600 and 900 K the two sets disagree even in its sign, so the bands alone don't settle it.", "The highest power factor is sought among the dopings of 10¹⁷ to 10²¹ per cm³ that give the coefficient the carriers' own sign, and leave the Fermi level within 0.5 eV of the overlap. At 300 K it is still rising at one of those limits. At 300, 600 and 900 K its coefficient is under 100 μV/K in size, so the carriers' own conduction of heat would leave a poor thermoelectric.", "The remaining notes are on the crystal's structure and ground state.", "Learned potentials relaxed some other structures of this formula and put them higher, and DFT didn't calculate them, so one may still be lower."]}, "run_times": {"this_property": ["r²SCAN+SOC single point with band energies, 4 runs (8 atoms, 600 k-points): from 11 s (bands at 36 k-points) to 20 s (bands at 236 k-points) on 16 vCPUs (AMD EPYC), summing to 61 s.", "BoltzTraP2, band interpolation and Boltzmann transport (8 atoms, 5 bands, 588 irreducible k-points): 31 s on 4 vCPUs (Intel Xeon).", "BoltzTraP2, band interpolation and search for valleys (8 atoms, 5 bands, 588 irreducible k-points): 31 s on 4 vCPUs (Intel Xeon).", "Together these used 20 vCPU-minutes."]}}